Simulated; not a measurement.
{"formula": "PoS", "space_group": "P1", "property": "effective masses", "method": {"name": "r²SCAN+rVV10 without spin–orbit coupling or phonons, as the bare bands' conductivity masses, averaged over each edge's carriers at 300 K", "program": "The DFT code and BoltzTraP2 26.3.1", "known_error": "Without spin–orbit coupling, masses in compounds of Tl, Pb, Bi, Po or At can be far off, and in our tests on two lead chalcogenides were about four times the measured ones or more."}, "notes": ["A carrier's mass is the harmonic mean over directions.", "The distance to the next band is the least at one k-point, among the states within 0.1 eV of the edge.", "Spin–orbit coupling on its heavy atoms can change the masses markedly.", "Coordinates of k are in the reciprocal axes of the conventional cell.", "The remaining notes are on the crystal's structure and ground state.", "Rough estimates, from structures that learned potentials relaxed, put some other structures of this formula higher, and DFT didn't calculate them.", "Nearly all the compounds of Po from which the hull is built are copies of like elements' compounds, so a missing competing phase is likelier than usual.", "The ground state's two gaps alone don't show whether spin–orbit coupling has inverted the bands.", "Without spin–orbit coupling, the gap in r²SCAN+rVV10 of a compound of Pb, Bi or Po can be far wider than the real one, as it is in PbTe and Bi₂Te₃.", "With spin–orbit coupling a gap in r²SCAN+rVV10 is usually too narrow, unless the bands are inverted, so it needn't be nearer the real one than the gap without."], "values": {"electron_mass_mₑ": 0.5, "electron_masses_by_direction_mₑ": {"at 12° from a": 0.31, "at 9° from the normal to the ac plane": 0.51, "at 11° from c": 1.1}, "electron_mass_within_layers_mₑ": 0.49, "electron_density_of_states_mass_mₑ": 0.48, "effective_density_of_conduction_states_at_300_K_per_cm3": 8.3e+18, "conduction_bottom_at": "Γ", "distance_to_the_next_conduction_band_eV": 0.41, "hole_mass_mₑ": 0.31, "hole_masses_by_direction_mₑ": {"at 12° from [10−1]": 0.15, "at 26° from a": 0.41, "at 12° from the normal to the ac plane": 1.4}, "hole_mass_within_layers_mₑ": 0.23, "hole_density_of_states_mass_mₑ": 2.1, "effective_density_of_valence_states_at_300_K_per_cm3": 7.7e+19, "valence_top_at": "near k = (−0.25, 0.24, 0.35)", "distance_to_the_next_valence_band_eV": 0.09}, "structure": {"cell": {"a": 4.104, "b": 4.424, "c": 10.712, "alpha": 88.86, "beta": 89.45, "gamma": 63.56}, "sites": [["Po", "1a", 0, 0, 0], ["Po", "1a", -0.0056, 0.984, 0.5287], ["Po", "1a", 0.6769, 0.6835, 0.3382], ["S", "1a", 0.4402, 0.2094, 0.6993], ["S", "1a", 0.4628, 0.1716, 0.1673], ["S", "1a", 0.6343, 0.8254, 0.8338]], "relaxed_in": "r²SCAN+rVV10", "starting_structure": "a guess, made by putting other elements into another crystal's structure, with its cell estimated from like compounds, by learned potentials and a fit to DFT's volumes"}, "ground_state": {"method": "r²SCAN+rVV10", "program": "dft", "energy_above_hull_meV_per_atom": 7, "magnetic_order": "none"}, "run_times": {"this_property": ["r²SCAN+rVV10 single point with band energies, 5 runs (6 atoms, 160 k-points): from 25 s (bands at 163 k-points) to 56 s (bands at 320 k-points) on 16 vCPUs (Intel Xeon), summing to 3.6 min.", "r²SCAN+rVV10 single point with band energies (6 atoms, 160 k-points, bands at 1 k-point): 82 s on 4 vCPUs (Intel Xeon).", "BoltzTraP2, band interpolation and Boltzmann transport (6 atoms, 4 bands, 689 irreducible k-points): 10 s on 4 vCPUs (Intel Xeon).", "Together these used 64 vCPU-minutes."]}}